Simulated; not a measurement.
{"formula": "C12H16Br2O2", "space_group": "P-1", "property": "electric field gradients and quadrupole couplings", "method": {"name": "r²SCAN+rVV10", "program": "dft", "known_error": "In our tests on 74 crystals, 83 quadrupole couplings of various elements lay typically 10% from the measured ones, and within 25% four times in five, though small ones can be far off."}, "notes": ["The gradients are for atoms at rest. Vzz is the tensor's principal value of largest size. A coupling is the size of eQVzz/h, for the isotope's tabulated quadrupole moment Q (Stone, IAEA, INDC(NDS)-0833, 2021). A site's number counts its element's sites in the structure's order.", "Our tests had no ²H. Where water or a CH₃, NH₃ or NH₄ group turns, a measured coupling is an average, and can be far smaller.", "The remaining notes are on the crystal's structure and ground state.", "In a crystal of molecules, the gap in r²SCAN+rVV10 was typically 35 to 45% narrower than by G₀W₀ in our tests."], "caution": "Some of these results are doubtful; see the notes after them.", "values": {"sites": {"C1": {"Vzz_1e21_V_per_m2": -0.46, "asymmetry": 0.99}, "C2": {"Vzz_1e21_V_per_m2": -0.43, "asymmetry": 0.38}, "C3": {"Vzz_1e21_V_per_m2": 0.65, "asymmetry": 0.91}, "C4": {"Vzz_1e21_V_per_m2": -0.45, "asymmetry": 0.93}, "C5": {"Vzz_1e21_V_per_m2": 4.81, "asymmetry": 0.04}, "C6": {"Vzz_1e21_V_per_m2": 0.39, "asymmetry": 0.37}, "C7": {"Vzz_1e21_V_per_m2": -2.78, "asymmetry": 0.5}, "C8": {"Vzz_1e21_V_per_m2": 1.43, "asymmetry": 0.36}, "C9": {"Vzz_1e21_V_per_m2": -3.01, "asymmetry": 0.41}, "C10": {"Vzz_1e21_V_per_m2": 2.77, "asymmetry": 0.77}, "C11": {"Vzz_1e21_V_per_m2": 1.61, "asymmetry": 0.29}, "C12": {"Vzz_1e21_V_per_m2": 2.83, "asymmetry": 0.76}, "H1": {"Vzz_1e21_V_per_m2": 2.72, "asymmetry": 0.03, "isotope": "2H", "quadrupole_coupling_size_MHz": 0.188, "highest_NQR_line_MHz": 0.142}, "H2": {"Vzz_1e21_V_per_m2": 2.72, "asymmetry": 0.02, "isotope": "2H", "quadrupole_coupling_size_MHz": 0.188, "highest_NQR_line_MHz": 0.142}, "H3": {"Vzz_1e21_V_per_m2": 2.62, "asymmetry": 0.07, "isotope": "2H", "quadrupole_coupling_size_MHz": 0.181, "highest_NQR_line_MHz": 0.139}, "H4": {"Vzz_1e21_V_per_m2": 2.72, "asymmetry": 0.03, "isotope": "2H", "quadrupole_coupling_size_MHz": 0.188, "highest_NQR_line_MHz": 0.142}, "H5": {"Vzz_1e21_V_per_m2": 2.77, "asymmetry": 0.03, "isotope": "2H", "quadrupole_coupling_size_MHz": 0.192, "highest_NQR_line_MHz": 0.145}, "H6": {"Vzz_1e21_V_per_m2": 2.7, "asymmetry": 0.03, "isotope": "2H", "quadrupole_coupling_size_MHz": 0.187, "highest_NQR_line_MHz": 0.141}, "H7": {"Vzz_1e21_V_per_m2": 2.72, "asymmetry": 0.03, "isotope": "2H", "quadrupole_coupling_size_MHz": 0.188, "highest_NQR_line_MHz": 0.142}, "H8": {"Vzz_1e21_V_per_m2": 2.72, "asymmetry": 0.03, "isotope": "2H", "quadrupole_coupling_size_MHz": 0.188, "highest_NQR_line_MHz": 0.142}, "H9": {"Vzz_1e21_V_per_m2": 2.71, "asymmetry": 0.03, "isotope": "2H", "quadrupole_coupling_size_MHz": 0.187, "highest_NQR_line_MHz": 0.141}, "H10": {"Vzz_1e21_V_per_m2": 2.73, "asymmetry": 0.02, "isotope": "2H", "quadrupole_coupling_size_MHz": 0.188, "highest_NQR_line_MHz": 0.142}, "H11": {"Vzz_1e21_V_per_m2": 2.63, "asymmetry": 0.07, "isotope": "2H", "quadrupole_coupling_size_MHz": 0.182, "highest_NQR_line_MHz": 0.14}, "H12": {"Vzz_1e21_V_per_m2": 2.79, "asymmetry": 0.04, "isotope": "2H", "quadrupole_coupling_size_MHz": 0.193, "highest_NQR_line_MHz": 0.146}, "H13": {"Vzz_1e21_V_per_m2": 2.91, "asymmetry": 0.1, "isotope": "2H", "quadrupole_coupling_size_MHz": 0.201, "highest_NQR_line_MHz": 0.156}, "H14": {"Vzz_1e21_V_per_m2": 2.76, "asymmetry": 0.03, "isotope": "2H", "quadrupole_coupling_size_MHz": 0.19, "highest_NQR_line_MHz": 0.144}, "H15": {"Vzz_1e21_V_per_m2": 3.98, "asymmetry": 0.13, "isotope": "2H", "quadrupole_coupling_size_MHz": 0.275, "highest_NQR_line_MHz": 0.216}, "H16": {"Vzz_1e21_V_per_m2": 2.86, "asymmetry": 0.08, "isotope": "2H", "quadrupole_coupling_size_MHz": 0.197, "highest_NQR_line_MHz": 0.152}, "O1": {"Vzz_1e21_V_per_m2": 16.8, "asymmetry": 0.76, "isotope": "17O", "quadrupole_coupling_size_MHz": 10.4, "highest_NQR_line_MHz": 2.87}, "O2": {"Vzz_1e21_V_per_m2": 15.3, "asymmetry": 0.85, "isotope": "17O", "quadrupole_coupling_size_MHz": 9.44, "highest_NQR_line_MHz": 2.56}, "Br1": {"Vzz_1e21_V_per_m2": 77.4, "asymmetry": 0.07, "Vzz_axis": "towards a neighbouring C", "isotope": "79Br", "quadrupole_coupling_size_MHz": 578, "highest_NQR_line_MHz": 289}, "Br2": {"Vzz_1e21_V_per_m2": 76.8, "asymmetry": 0.1, "Vzz_axis": "towards a neighbouring C", "isotope": "79Br", "quadrupole_coupling_size_MHz": 573, "highest_NQR_line_MHz": 287}}}, "structure": {"cell": {"a": 8.528, "b": 8.91, "c": 9.981, "alpha": 66.12, "beta": 77.8, "gamma": 62.99}, "sites": [["C", "2i", 0.0045, 0.2715, 0.0537], ["C", "2i", 0.0511, 0.7502, 0.0702], ["C", "2i", 0.0789, 0.0927, 0.1796], ["C", "2i", 0.1249, 0.5754, 0.1997], ["C", "2i", 0.131, 0.113, 0.3042], ["C", "2i", 0.1835, 0.601, 0.32], ["C", "2i", 0.2668, 0.923, 0.5345], ["C", "2i", 0.2754, 0.0623, 0.5579], ["C", "2i", 0.3365, 0.7468, 0.6375], ["C", "2i", 0.3489, 0.0276, 0.6853], ["C", "2i", 0.4055, 0.7139, 0.7649], ["C", "2i", 0.4106, 0.855, 0.7895], ["H", "2i", 0.0183, 0.9654, 0.7799], ["H", "2i", 0.0247, 0.521, 0.2443], ["H", "2i", 0.0189, 0.2063, 0.3491], ["H", "2i", 0.0622, 0.1502, 0.8919], ["H", "2i", 0.0719, 0.6957, 0.3635], ["H", "2i", 0.1088, 0.6307, 0.9064], ["H", "2i", 0.1032, 0.3278, 0.0119], ["H", "2i", 0.1498, 0.8064, 0.0278], ["H", "2i", 0.1949, -0.0028, 0.1402], ["H", "2i", 0.2361, 0.4752, 0.1609], ["H", "2i", 0.2351, 0.1621, 0.2688], ["H", "2i", 0.2406, 0.4743, 0.4109], ["H", "2i", 0.2267, 0.1977, 0.4782], ["H", "2i", 0.2829, 0.6563, 0.2769], ["H", "2i", 0.2922, 0.6545, 0.5151], ["H", "2i", 0.4547, 0.5782, 0.8447], ["O", "2i", 0.1962, 0.9387, 0.4181], ["O", "2i", 0.3333, 0.6092, 0.6133], ["Br", "2i", 0.363, 0.2231, 0.706], ["Br", "2i", 0.5028, 0.8042, 0.9672]], "relaxed_in": "r²SCAN+rVV10", "starting_structure": "a measured one from the Crystallography Open Database"}, "ground_state": {"method": "r²SCAN+rVV10", "program": "dft", "energy_above_hull_meV_per_atom": 165, "magnetic_order": "none"}, "notes_on_the_results": {"notes": ["By Löwdin's projections, Br1's p orbital along the axis of Vzz holds 1.18 electrons, and the two across it 1.94 each on average; Br2's p orbital along the axis of Vzz holds 1.19 electrons, and the two across it 1.94 each on average. These counts move charge from anions to cations, so they compare only between sites with like neighbours, and to about 0.03 electron. In our tests such counts followed large changes of a gradient, but not always those of about 10%.", "Where the asymmetry is near 1, Vzz's sign and axis say little.", "The remaining notes are on the crystal's structure and ground state.", "Its volume ends 8% smaller than in the measured structure from which it began. The calculation leaves out thermal and zero-point expansion."]}, "run_times": {"this_property": ["r²SCAN+rVV10 single point with electric field gradients (64 atoms, 80 k-points): 22 s on 16 vCPUs (Intel Xeon).", "r²SCAN+rVV10 single point (64 atoms, 80 k-points): 86 s on 16 vCPUs (Intel Xeon).", "Together these used 29 vCPU-minutes."]}}